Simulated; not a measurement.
{"formula": "Sm4GaSbS9", "space_group": "Aea2", "property": "relaxed structure and ground state", "method": {"name": "PBE", "program": "VASP 6.6.1", "in_general": "The crystal is relaxed with density functional theory in VASP, a plane-wave PAW code, using PBE, a GGA functional, with spin. DFT starts from a learned potential's guess (PET-MAD or PET-OMat) where that lies near the starting structure, and from the starting structure too where the guess goes far. A few collinear magnetic orders are tried wherever a moment survives, and the relaxation keeps the starting symmetry unless such an order lowers it. All this is at 0 K, for perfectly ordered crystals, without zero-point energy, spin–orbit coupling, a Hubbard U or long-range dispersion forces. VASP gives the energies, forces and stresses, and our own optimiser moves the atoms and the cell, with the stress corrected for the finite cutoff.", "caveats": ["Sm's empty 4f level may really lie below the conduction band, and narrow the gap.", "Holding 4f in the core can leave false steps in formation energy against La and Lu, which keep it in the valence. We haven't measured them in PBE. A frozen 4f shell overstates the lanthanides' contraction. In our r²SCAN tests against measured cells, insulators' volumes were typically 2% too large with Pr or Nd and 1 to 2% too small with Dy to Tm, against 0.5% too large with Y, La or Lu.", "Our PAW files hold the 4f electrons of Sm in the core, as those of a trivalent ion, so its 4f moments and levels are left out unless a method treats that shell by name."]}, "notes": ["Sm is calculated as trivalent, with its 4f electrons held in the core, so their moment and levels are left out.", "Holding 4f in the core can leave false steps in formation energy against La and Lu, which keep it in the valence. We haven't measured them in PBE. A frozen 4f shell overstates the lanthanides' contraction. In our r²SCAN tests against measured cells, insulators' volumes were typically 2% too large with Pr or Nd and 1 to 2% too small with Dy to Tm, against 0.5% too large with Y, La or Lu. Sm's empty 4f level may really lie below the conduction band, and narrow the gap."], "structure": {"cell": {"a": 13.741, "b": 14.105, "c": 14.439}, "sites": [["Sm", "8b", 0.0996, 0.1729, 0], ["Sm", "8b", 0.1048, 0.1102, 0.4517], ["Sm", "8b", 0.1844, 0.1656, 0.7189], ["Sm", "8b", 0.1869, 0.3911, 0.4914], ["Ga", "8b", 0.0914, 0.3948, 0.2284], ["Sb", "8b", 0.1125, 0.4189, 0.7665], ["S", "4a", 0, 0, 0.0055], ["S", "4a", 0, 0, 0.6381], ["S", "8b", 0.0102, 0.1945, 0.8203], ["S", "8b", 0.0699, 0.2539, 0.576], ["S", "8b", 0.0816, 0.092, 0.2562], ["S", "8b", 0.0998, 0.4087, 0.9377], ["S", "8b", 0.1891, 0.3022, 0.1335], ["S", "8b", 0.199, 0.4859, 0.315], ["S", "8b", 0.2455, 0.2332, 0.3862], ["S", "8b", 0.2465, 0.0585, 0.071]], "relaxed_in": "PBE", "starting_structure": "a measured one from the Crystallography Open Database", "before_relaxation": {"space_group": "Aea2", "cell": {"a": 13.64, "b": 13.983, "c": 14.166}, "sites": [["Sm", "8b", 0.101, 0.1722, 0], ["Sm", "8b", 0.1038, 0.1119, 0.4441], ["Sm", "8b", 0.1811, 0.1655, 0.7157], ["Sm", "8b", 0.1855, 0.391, 0.4881], ["Ga", "8b", 0.0925, 0.395, 0.2263], ["Sb", "8b", 0.1131, 0.421, 0.7585], ["S", "4a", 0, 0, 0.0058], ["S", "4a", 0, 0, 0.6374], ["S", "8b", 0.0054, 0.195, 0.8206], ["S", "8b", 0.068, 0.2527, 0.5737], ["S", "8b", 0.0819, 0.0933, 0.2454], ["S", "8b", 0.0998, 0.4109, 0.9306], ["S", "8b", 0.1901, 0.3033, 0.1315], ["S", "8b", 0.1982, 0.4878, 0.3125], ["S", "8b", 0.2464, 0.2344, 0.3826], ["S", "8b", 0.2498, 0.0571, 0.0682]]}}, "values": {"volume_Å3_per_atom": 23.32, "density_g_per_cm3": 5.13, "formation_energy_eV_per_atom": -1.552, "band_gap_eV": 2.18, "least_direct_gap_eV": 2.22, "magnetic_order_without_4f_moments": "none"}, "measured": ["Measured at an unlisted temperature: a = 13.640 Å, b = 13.983 Å and c = 14.166 Å (Chen et al., Journal of the American Chemical Society, 2011; COD 4105840). The relaxed volume is 3.6% larger. In the measured cell, the relaxed fractional coordinates put every atom within 0.11 Å of its measured place."], "notes_on_the_results": {"notes": ["Relaxed Sm₄GaSbS₉: space group Aea2, 60 atoms in the primitive cell, 23.32 Å³ per atom, 5.13 g/cm³", "Neighbours: Sm1 has 7 S (6 at 2.77 to 2.92 and 1 at 3.45 Å) [2 more S at 3.88 to 4.00 Å]. Sm2 has 7 S (6 at 2.75 to 2.85 and 1 at 3.43 Å) [2 more S at 3.70 to 3.77 Å]. Sm3 has 8 S (6 at 2.77 to 2.90 and 2 at 3.42 to 3.64 Å). Sm4 has 7 S at 2.75 to 3.04 Å [1 more S at 3.86 Å]. Ga has 4 S (1 at 2.30, 2 at 2.32 and 1 at 2.34 Å) [GaS₄ tetrahedron, angles 105 to 113°]. Sb has 4 S (2 at 2.48, 1 at 2.68 and 1 at 2.84 Å) [SbS₄, all to one side, with angles of 81 to 160°]. S1 has 4 Sm (2 at 2.80 and 2 at 3.00 Å). S2 has 2 Ga at 2.34 Å (112° apart) and 4 Sm (2 at 3.43 and 2 at 3.64 Å). S3 has 1 Ga at 2.30 Å and 2 Sm at 2.84 and 2.89 Å. S4 and S9 have 4 Sm at 2.75 to 2.88 Å. S5 has 2 Sb at 2.48 and 2.68 Å and 2 Sm at 2.85 and 3.42 Å. S6 has 1 Sb at 2.48 Å and 4 Sm (3 at 2.83 to 3.04 and 1 at 3.45 Å). S7 has 1 Ga at 2.32 Å and 3 Sm (1 at 2.87, 1 at 2.92 and 1 at 2.95 Å). S8 has 1 Ga at 2.32 Å, 1 Sb at 2.84 Å and 2 Sm at 2.88 and 2.90 Å. S10 has 4 Sm (1 at 2.75, 1 at 2.77 and 2 at 2.78 Å). The shortest Sm–Sb distance is 3.77 Å, Sb–Sb 3.85 Å, Sm–Ga 3.89 Å and Ga–Ga 3.89 Å.", "Formation energy: −1.552 eV per atom, from rhombohedral Sm (space group R-3m), α-Ga (space group Cmce), rhombohedral Sb (space group R-3m) and orthorhombic S₈ (space group Fddd).", "Magnetism: no moments survive from a start with parallel spins. Sm's 4f moment is left out, since its 4f electrons are held in the core.", "Band gap (PBE): 2.18 eV, indirect, from a point near k = (0.32, 0, 0.05) to the zone-boundary point k = (0, 0, 1). The least direct gap is 2.22 eV, at the zone-boundary point k = (0, 0, 1). Here k is in the reciprocal axes of the conventional cell."]}, "run_times": {"this_calculation": ["The learned potential PET-OMat, first guess at the structure, which DFT may not use (60 atoms): 10 s on 4 vCPUs (AMD EPYC).", "VASP, PBE single point, 2 runs (60 atoms): 4.9 min (4 k-points, spin-polarised, light settings) and 12 min (16 k-points) on 32 vCPUs.", "The learned potential PET-OMat, finite-difference Hessian to precondition DFT's relaxation (60 atoms): 18 s on 4 vCPUs (AMD EPYC).", "VASP, PBE relaxation (60 atoms, 4 k-points, 4 steps): 16 min on 32 vCPUs (Intel Xeon).", "VASP, PBE single point with band energies (60 atoms, 8 k-points, bands at 83 k-points): 2.1 h on 32 vCPUs (AMD EPYC).", "Together these used 83 vCPU-hours."]}}